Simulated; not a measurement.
{"material": "amorphous Si₀.₉Nb₀.₁O₂.₀₅ on Si", "family": "amorphous insulators on silicon, germanium and other cubic channels", "design": {"channel": "Si", "host": "Si", "guest": "Nb", "share": 0.1, "nitrogen": 0}, "what": "one periodic stack of amorphous Si₀.₉Nb₀.₁O₂.₀₅ and Si(001), with two interfaces", "formula": "Nb4O100Si125", "method": "A stack is periodic, with two abrupt interfaces on Si(001), and has no native oxide, interlayer, hydrogen or fixed charge. The insulator has just enough extra anions to take the electrons of the faces' cut bonds. The insulator was melted and quenched between the faces by the learned potential PET-MAD, with every mass set to 25 u, under restraints that keep the channel whole, its back bonds free of anions, the anions apart and the film unpolarised. Then r²SCAN relaxed it for up to about eight steps at one k-point, with the channel's inner planes held, and lined up the two sides by the potentials at their atoms. The insulator's edges are medians over 6 cells of the glass alone, which PET-MAD quenched and r²SCAN relaxed. They are from PBE0 with 1/ε∞ of exact exchange, in one snapshot of PET-MAD's zero-point and 300 K vibrations. The channel's edges are HSE06's at r²SCAN's lattice, with the valence edge raised as spin–orbit coupling raises r²SCAN's. The code is our DFT code, but for the channel's lattice and spin–orbit shift and the glass's ε∞, which are VASP's.", "check_against_measurements": {"summary": "This method failed its check, against internal photoemission from one group on 12 channels and photoemission from seven groups on silicon. Between channels, a change in the insulator's conduction edge over the channel's valence edge was 0.68 eV off (root mean square), where 0.5 was allowed and predicting no change gives 0.70. A change of insulator was 0.69 eV off for electrons, against 0.64, and 0.87 for holes, against 0.92. Without silica, both were about twice as far off as predicting no change. Against internal photoemission, the conduction edges of insulators other than silica lay 0.5 eV too low on silicon, on average, and 0.5 eV too high on germanium. Barriers for holes were 0.7 eV too high on average, and Al₂O₃'s and HfO₂'s on silicon 0.9 to 2.3 eV too high. Nine of the alloy channels weren't compared, SiGe among them. The channel's gap, which the barrier for electrons subtracts, is unchecked, as are the density, the permittivity and the bonds.", "properties": {}}, "caveats": ["The potential feels no long-range field, and it sets where the ions near the interface end up, and so the interface's dipole. Melting eight pairs again in r²SCAN moved their mean barriers by up to 0.7 eV, and the standard errors leave that out.", "A stack has a gap if r²SCAN gives it over 0.3 eV at its one k-point. The others are averaged in, and the mean is unsound if they are the majority.", "By our own rule, a cell is partly crystallised if its cations' strongest Bragg peak is over half a perfect crystal's. Glassy ones have 0.15 to 0.4 of it, and some lie between.", "The hybrid's gaps of these glasses can miss those of real films by about 2 eV either way. Silica's is 9.9 eV against a measured 8.9 (Afanas'ev and Stesmans, 2000)."], "against_photoemission": "This very pair wasn't compared. In the check's SiO₂ on Si, the insulator's conduction edge over the channel's valence edge is 0.11 eV below the median of 3 series of measurements (whose values span 0.2 eV), and the barrier for holes is 1.13 eV above the median of 5 series of measurements (whose values span 0.5 eV). This design may miss by another amount.", "this_stack": {"electron_barrier_ev": 2.301, "hole_barrier_ev": 5.196, "r2scan_gap_at_one_k_point_ev": 0.59}, "mean_of_all_stacks": {"electron_barrier_ev": 2.1, "hole_barrier_ev": 5.392, "percent_with_a_gap": 60.0}, "partly_crystallised": false, "strongest_bragg_peak_of_the_cations": 0.23, "mean_atom_of_the_channel_faces": {"bonds_to_insulator_anions": 2.0, "bonds_to_insulator_cations": 0.0, "bonds_along_the_face": 0.0, "share_with_under_four_bonds": 0.062}, "largest_force_left_ev_angstrom": 0.036, "quench_ps": 13.8, "structure_from_learned_potential": {"lattice_angstrom": [[10.88, 0.0, 0.0], [0.0, 10.88, 0.0], [0.0, 0.0, 33.342]], "sites_fractional": [["Si", 0.0065, 0.0019, 0.3987], ["Si", 0.2153, 0.1992, 0.4082], ["Si", 0.0074, 0.5069, 0.3949], ["Si", 0.2145, 0.6997, 0.4061], ["Si", 0.4746, 0.02, 0.4112], ["Si", 0.8019, 0.3014, 0.4128], ["Si", 0.5177, 0.493, 0.4093], ["Si", 0.8, 0.8027, 0.4108], ["Si", 0.1345, 0.3637, 0.366], ["Si", 0.3623, 0.1197, 0.3626], ["Si", 0.1304, 0.8623, 0.3652], ["Si", 0.3778, 0.612, 0.3695], ["Si", 0.6406, 0.3747, 0.3682], ["Si", 0.8738, 0.1374, 0.3682], ["Si", 0.6248, 0.8887, 0.3755], ["Si", 0.8725, 0.6427, 0.365], ["Si", 0.0008, 0.2509, 0.3253], ["Si", 0.2459, 0.9921, 0.3238], ["Si", 0.001, 0.7522, 0.3235], ["Si", 0.2549, 0.4956, 0.3261], ["Si", 0.5024, 0.2509, 0.3279], ["Si", 0.7456, 0.0056, 0.329], ["Si", 0.5025, 0.753, 0.331], ["Si", 0.7518, 0.5056, 0.3261], ["Si", 0.125, 0.125, 0.2855], ["Si", 0.375, 0.375, 0.2855], ["Si", 0.125, 0.625, 0.2855], ["Si", 0.375, 0.875, 0.2855], ["Si", 0.625, 0.125, 0.2855], ["Si", 0.875, 0.375, 0.2855], ["Si", 0.625, 0.625, 0.2855], ["Si", 0.875, 0.875, 0.2855], ["Si", 0.0, 0.0, 0.2447], ["Si", 0.25, 0.25, 0.2447], ["Si", 0.0, 0.5, 0.2447], ["Si", 0.25, 0.75, 0.2447], ["Si", 0.5, 0.0, 0.2447], ["Si", 0.75, 0.25, 0.2447], ["Si", 0.5, 0.5, 0.2447], ["Si", 0.75, 0.75, 0.2447], ["Si", 0.125, 0.375, 0.2039], ["Si", 0.375, 0.125, 0.2039], ["Si", 0.125, 0.875, 0.2039], ["Si", 0.375, 0.625, 0.2039], ["Si", 0.625, 0.375, 0.2039], ["Si", 0.875, 0.125, 0.2039], ["Si", 0.625, 0.875, 0.2039], ["Si", 0.875, 0.625, 0.2039], ["Si", 0.0, 0.25, 0.1632], ["Si", 0.25, 0.0, 0.1632], ["Si", 0.0, 0.75, 0.1632], ["Si", 0.25, 0.5, 0.1632], ["Si", 0.5, 0.25, 0.1632], ["Si", 0.75, 0.0, 0.1632], ["Si", 0.5, 0.75, 0.1632], ["Si", 0.75, 0.5, 0.1632], ["Si", 0.125, 0.125, 0.1224], ["Si", 0.375, 0.375, 0.1224], ["Si", 0.125, 0.625, 0.1224], ["Si", 0.375, 0.875, 0.1224], ["Si", 0.625, 0.125, 0.1224], ["Si", 0.875, 0.375, 0.1224], ["Si", 0.625, 0.625, 0.1224], ["Si", 0.875, 0.875, 0.1224], ["Si", 0.0052, 0.9925, 0.0839], ["Si", 0.248, 0.2495, 0.0802], ["Si", 0.0036, 0.4906, 0.0821], ["Si", 0.2555, 0.7474, 0.0812], ["Si", 0.4988, 0.002, 0.079], ["Si", 0.746, 0.2541, 0.0804], ["Si", 0.5047, 0.4953, 0.0795], ["Si", 0.7459, 0.7559, 0.0821], ["Si", 0.1218, 0.3689, 0.0366], ["Si", 0.3715, 0.1268, 0.0377], ["Si", 0.1289, 0.873, 0.0417], ["Si", 0.3714, 0.6147, 0.0395], ["Si", 0.6286, 0.3729, 0.0337], ["Si", 0.8804, 0.1213, 0.0466], ["Si", 0.6189, 0.8715, 0.0361], ["Si", 0.8737, 0.6217, 0.0479], ["Si", 0.0113, 0.2152, 0.0003], ["Si", 0.2237, 0.0169, 0.9991], ["Si", 0.0271, 0.712, 0.0099], ["Si", 0.2475, 0.4934, 0.995], ["Si", 0.4661, 0.2753, 0.9953], ["Si", 0.766, 0.9969, 0.0058], ["Si", 0.512, 0.7163, 0.9981], ["Si", 0.7428, 0.5347, 0.9998], ["O", 0.9377, 0.2565, 0.7371], ["Si", 0.6482, 0.3482, 0.8021], ["O", 0.19, 0.74, 0.9304], ["O", 0.5105, 0.2078, 0.9531], ["Si", 0.1368, 0.8612, 0.5423], ["O", 0.628, 0.6261, 0.9897], ["Si", 0.8504, 0.1364, 0.9322], ["O", 0.0294, 0.9472, 0.5635], ["O", 0.0661, 0.5776, 0.7475], ["Si", 0.0846, 0.3533, 0.533], ["O", 0.7253, 0.1953, 0.9154], ["Si", 0.5656, 0.1771, 0.6911], ["O", 0.5172, 0.4229, 0.5531], ["O", 0.4269, 0.9622, 0.6197], ["O", 0.7895, 0.37, 0.5398], ["O", 0.4621, 0.3875, 0.4388], ["Si", 0.2578, 0.1693, 0.5622], ["O", 0.8929, 0.6287, 0.6727], ["O", 0.762, 0.009, 0.8557], ["Si", 0.1982, 0.5457, 0.7247], ["O", 0.7367, 0.3512, 0.8423], ["Si", 0.1003, 0.7276, 0.7433], ["O", 0.1269, 0.6069, 0.0005], ["O", 0.3861, 0.5753, 0.5014], ["O", 0.25, 0.8548, 0.5747], ["Si", 0.7993, 0.3076, 0.7258], ["Si", 0.8385, 0.3879, 0.4942], ["Si", 0.8587, 0.3686, 0.5835], ["O", 0.5724, 0.3748, 0.9018], ["Si", 0.0722, 0.1929, 0.7485], ["O", 0.0051, 0.366, 0.5741], ["O", 0.3657, 0.8526, 0.8923], ["O", 0.048, 0.0465, 0.7518], ["Si", 0.0637, 0.0536, 0.8716], ["O", 0.1461, 0.2151, 0.5347], ["Si", 0.9952, 0.95, 0.7843], ["O", 0.2805, 0.4226, 0.7344], ["O", 0.2707, 0.5105, 0.6033], ["O", 0.7667, 0.748, 0.4547], ["O", 0.5965, 0.1889, 0.5692], ["O", 0.0212, 0.7726, 0.6243], ["Si", 0.1634, 0.5989, 0.9167], ["O", 0.9095, 0.4085, 0.4151], ["O", 0.5484, 0.9947, 0.8101], ["O", 0.5198, 0.1534, 0.8731], ["O", 0.5908, 0.2261, 0.6455], ["Si", 0.5037, 0.9159, 0.6583], ["O", 0.2374, 0.5049, 0.9453], ["O", 0.3487, 0.0566, 0.5465], ["Si", 0.3186, 0.8606, 0.4747], ["Si", 0.3168, 0.9797, 0.5889], ["Nb", 0.53, 0.6543, 0.6855], ["O", 0.5642, 0.6338, 0.7349], ["O", 0.7314, 0.3768, 0.7636], ["O", 0.6044, 0.7956, 0.8954], ["O", 0.8198, 0.5401, 0.9574], ["O", 0.5442, 0.0295, 0.6866], ["Si", 0.6787, 0.1747, 0.6099], ["Si", 0.4423, 0.2505, 0.4559], ["O", 0.0166, 0.0018, 0.829], ["Si", 0.2311, 0.2264, 0.8266], ["O", 0.4475, 0.6194, 0.8837], ["Si", 0.3023, 0.2974, 0.7064], ["O", 0.6157, 0.6684, 0.5102], ["O", 0.9075, 0.9064, 0.4212], ["O", 0.2952, 0.2257, 0.4491], ["O", 0.2043, 0.5788, 0.8707], ["Nb", 0.3493, 0.5233, 0.8442], ["O", 0.1066, 0.0985, 0.4207], ["O", 0.9185, 0.2354, 0.9619], ["O", 0.2251, 0.094, 0.6034], ["O", 0.3464, 0.1338, 0.8157], ["O", 0.1548, 0.1692, 0.8641], ["O", 0.6037, 0.5858, 0.4355], ["O", 0.621, 0.8352, 0.64], ["O", 0.7768, 0.2905, 0.4618], ["O", 0.665, 0.5786, 0.658], ["O", 0.846, 0.9396, 0.7776], ["O", 0.4355, 0.6548, 0.567], ["O", 0.1688, 0.5336, 0.6763], ["O", 0.356, 0.2831, 0.5676], ["O", 0.7194, 0.0339, 0.6161], ["Si", 0.801, 0.5207, 0.6589], ["O", 0.3796, 0.9598, 0.4443], ["Si", 0.7527, 0.8933, 0.6262], ["O", 0.568, 0.2252, 0.7977], ["O", 0.2742, 0.953, 0.9584], ["Si", 0.2408, 0.8738, 0.9184], ["O", 0.8372, 0.7366, 0.9046], ["O", 0.7967, 0.5252, 0.4812], ["O", 0.6999, 0.5706, 0.879], ["O", 0.9878, 0.3686, 0.4958], ["O", 0.9501, 0.0951, 0.8998], ["O", 0.2437, 0.6902, 0.7316], ["O", 0.5266, 0.1475, 0.4327], ["Nb", 0.7133, 0.9283, 0.8153], ["O", 0.1053, 0.6004, 0.4184], ["Si", 0.7178, 0.7171, 0.8774], ["O", 0.8444, 0.8711, 0.6638], ["O", 0.0168, 0.576, 0.9172], ["Si", 0.4923, 0.1258, 0.8254], ["O", 0.1991, 0.4464, 0.5292], ["O", 0.7994, 0.0172, 0.9591], ["O", 0.1311, 0.2419, 0.7905], ["O", 0.9498, 0.7504, 0.9695], ["Si", 0.4664, 0.7499, 0.9058], ["O", 0.4823, 0.2409, 0.5018], ["O", 0.0651, 0.8179, 0.78], ["Si", 0.4984, 0.2766, 0.5482], ["O", 0.4264, 0.8177, 0.5049], ["O", 0.2959, 0.3543, 0.8382], ["O", 0.1384, 0.9451, 0.8932], ["O", 0.4411, 0.2374, 0.7113], ["O", 0.0457, 0.7387, 0.5468], ["O", 0.3357, 0.5978, 0.7999], ["O", 0.5528, 0.4537, 0.8248], ["Si", 0.9671, 0.8182, 0.5816], ["Si", 0.6427, 0.4443, 0.8659], ["Si", 0.2832, 0.4825, 0.6501], ["Si", 0.9502, 0.764, 0.6672], ["O", 0.73, 0.7609, 0.8312], ["O", 0.8067, 0.2479, 0.6059], ["O", 0.2729, 0.7479, 0.4474], ["O", 0.0357, 0.7929, 0.7048], ["O", 0.4393, 0.8098, 0.6834], ["O", 0.2942, 0.3362, 0.6592], ["O", 0.8329, 0.4833, 0.6127], ["O", 0.4068, 0.545, 0.6679], ["O", 0.813, 0.4032, 0.6888], ["O", 0.4554, 0.7469, 0.9545], ["O", 0.3652, 0.3813, 0.9897], ["O", 0.1839, 0.2108, 0.716], ["O", 0.1162, 0.116, 0.9858], ["O", 0.696, 0.2021, 0.7144], ["Nb", 0.354, 0.4971, 0.5535], ["Si", 0.4714, 0.6845, 0.5207], ["Si", 0.695, 0.6285, 0.4716], ["O", 0.1933, 0.899, 0.4991], ["Si", 0.5807, 0.2271, 0.9106], ["Si", 0.9041, 0.6485, 0.937], ["O", 0.8185, 0.8308, 0.5866]]}, "structure_after_r2scan": {"lattice_angstrom": [[10.88, 0.0, 0.0], [0.0, 10.88, 0.0], [0.0, 0.0, 33.342]], "sites_fractional": [["Si", 0.0047, 0.0024, 0.3988], ["Si", 0.2117, 0.1998, 0.4074], ["Si", 0.0041, 0.5076, 0.3955], ["Si", 0.2092, 0.7002, 0.407], ["Si", 0.4722, 0.0218, 0.4113], ["Si", 0.7985, 0.3034, 0.4124], ["Si", 0.5134, 0.4926, 0.4102], ["Si", 0.7975, 0.8063, 0.4111], ["Si", 0.131, 0.3647, 0.3662], ["Si", 0.3605, 0.1202, 0.3625], ["Si", 0.1282, 0.8623, 0.3655], ["Si", 0.3737, 0.6121, 0.3708], ["Si", 0.6378, 0.3772, 0.3686], ["Si", 0.8722, 0.1387, 0.3686], ["Si", 0.6236, 0.8912, 0.376], ["Si", 0.8699, 0.6445, 0.3658], ["Si", 0.9998, 0.2505, 0.3252], ["Si", 0.245, 0.9909, 0.3237], ["Si", 0.9998, 0.7512, 0.3236], ["Si", 0.2537, 0.495, 0.3263], ["Si", 0.5018, 0.2513, 0.3277], ["Si", 0.7456, 0.0063, 0.3289], ["Si", 0.5011, 0.7522, 0.3314], ["Si", 0.7516, 0.5063, 0.3262], ["Si", 0.125, 0.125, 0.2855], ["Si", 0.375, 0.375, 0.2855], ["Si", 0.125, 0.625, 0.2855], ["Si", 0.375, 0.875, 0.2855], ["Si", 0.625, 0.125, 0.2855], ["Si", 0.875, 0.375, 0.2855], ["Si", 0.625, 0.625, 0.2855], ["Si", 0.875, 0.875, 0.2855], ["Si", 0.0, 0.0, 0.2447], ["Si", 0.25, 0.25, 0.2447], ["Si", 0.0, 0.5, 0.2447], ["Si", 0.25, 0.75, 0.2447], ["Si", 0.5, 0.0, 0.2447], ["Si", 0.75, 0.25, 0.2447], ["Si", 0.5, 0.5, 0.2447], ["Si", 0.75, 0.75, 0.2447], ["Si", 0.125, 0.375, 0.2039], ["Si", 0.375, 0.125, 0.2039], ["Si", 0.125, 0.875, 0.2039], ["Si", 0.375, 0.625, 0.2039], ["Si", 0.625, 0.375, 0.2039], ["Si", 0.875, 0.125, 0.2039], ["Si", 0.625, 0.875, 0.2039], ["Si", 0.875, 0.625, 0.2039], ["Si", 0.0, 0.25, 0.1632], ["Si", 0.25, 0.0, 0.1632], ["Si", 0.0, 0.75, 0.1632], ["Si", 0.25, 0.5, 0.1632], ["Si", 0.5, 0.25, 0.1632], ["Si", 0.75, 0.0, 0.1632], ["Si", 0.5, 0.75, 0.1632], ["Si", 0.75, 0.5, 0.1632], ["Si", 0.125, 0.125, 0.1224], ["Si", 0.375, 0.375, 0.1224], ["Si", 0.125, 0.625, 0.1224], ["Si", 0.375, 0.875, 0.1224], ["Si", 0.625, 0.125, 0.1224], ["Si", 0.875, 0.375, 0.1224], ["Si", 0.625, 0.625, 0.1224], ["Si", 0.875, 0.875, 0.1224], ["Si", 0.0052, 0.9927, 0.0844], ["Si", 0.2474, 0.2507, 0.0802], ["Si", 0.0031, 0.4917, 0.0823], ["Si", 0.2547, 0.7487, 0.0816], ["Si", 0.4985, 0.0038, 0.0794], ["Si", 0.7449, 0.2547, 0.0809], ["Si", 0.5055, 0.496, 0.0798], ["Si", 0.7462, 0.756, 0.0823], ["Si", 0.1233, 0.3734, 0.0366], ["Si", 0.3733, 0.1296, 0.0381], ["Si", 0.1298, 0.8764, 0.0421], ["Si", 0.3722, 0.6171, 0.0407], ["Si", 0.631, 0.3755, 0.0338], ["Si", 0.8826, 0.1248, 0.0476], ["Si", 0.6191, 0.8735, 0.0362], ["Si", 0.875, 0.6243, 0.0481], ["Si", 0.0126, 0.2191, 0.0018], ["Si", 0.2244, 0.0221, 0.0006], ["Si", 0.0281, 0.7163, 0.0106], ["Si", 0.2507, 0.4987, 0.9956], ["Si", 0.4672, 0.2796, 0.9964], ["Si", 0.7688, 0.0003, 0.0068], ["Si", 0.5118, 0.718, 0.9995], ["Si", 0.7435, 0.5391, 0.0004], ["O", 0.9292, 0.2705, 0.7381], ["Si", 0.6408, 0.3629, 0.8023], ["O", 0.188, 0.7527, 0.929], ["O", 0.5127, 0.2129, 0.954], ["Si", 0.1257, 0.8731, 0.5425], ["O", 0.6265, 0.6271, 0.9899], ["Si", 0.8506, 0.1456, 0.9333], ["O", 0.019, 0.9655, 0.5618], ["O", 0.0552, 0.5963, 0.746], ["Si", 0.0754, 0.358, 0.5335], ["O", 0.7269, 0.2067, 0.916], ["Si", 0.5559, 0.1939, 0.6911], ["O", 0.5057, 0.425, 0.5517], ["O", 0.374, 0.9505, 0.6353], ["O", 0.7798, 0.3834, 0.5391], ["O", 0.4647, 0.3885, 0.442], ["Si", 0.2458, 0.1749, 0.5682], ["O", 0.8904, 0.6379, 0.6719], ["O", 0.7588, 0.0132, 0.8596], ["Si", 0.1835, 0.5629, 0.7214], ["O", 0.7293, 0.3604, 0.8424], ["Si", 0.0884, 0.7459, 0.7412], ["O", 0.1295, 0.6139, 0.0006], ["O", 0.3795, 0.5793, 0.5002], ["O", 0.2284, 0.8614, 0.5784], ["Si", 0.7912, 0.3218, 0.7261], ["Si", 0.8305, 0.3924, 0.4932], ["Si", 0.8486, 0.3884, 0.5825], ["O", 0.5706, 0.3849, 0.9031], ["Si", 0.0654, 0.209, 0.7488], ["O", 0.9955, 0.3864, 0.574], ["O", 0.3726, 0.8643, 0.8944], ["O", 0.0423, 0.0628, 0.7527], ["Si", 0.066, 0.0684, 0.8726], ["O", 0.1353, 0.2204, 0.54], ["Si", 0.9923, 0.9658, 0.7856], ["O", 0.2681, 0.4424, 0.7317], ["O", 0.2489, 0.518, 0.5995], ["O", 0.7597, 0.7543, 0.4553], ["O", 0.5878, 0.1957, 0.571], ["O", 0.0019, 0.8006, 0.6244], ["Si", 0.1662, 0.609, 0.9175], ["O", 0.9076, 0.4089, 0.4165], ["O", 0.5474, 0.0103, 0.8115], ["O", 0.5188, 0.1665, 0.8737], ["O", 0.5836, 0.2453, 0.6461], ["Si", 0.4939, 0.9234, 0.6626], ["O", 0.245, 0.518, 0.9459], ["O", 0.34, 0.0593, 0.5569], ["Si", 0.3122, 0.8649, 0.4747], ["Si", 0.2902, 0.9827, 0.5975], ["Nb", 0.5143, 0.6432, 0.6908], ["O", 0.5231, 0.5775, 0.7371], ["O", 0.7256, 0.392, 0.7641], ["O", 0.6095, 0.7997, 0.9008], ["O", 0.8199, 0.5467, 0.9577], ["O", 0.5344, 0.0467, 0.6865], ["Si", 0.6737, 0.193, 0.611], ["Si", 0.4361, 0.2506, 0.4568], ["O", 0.0193, 0.0141, 0.8302], ["Si", 0.2278, 0.2422, 0.8266], ["O", 0.4487, 0.6324, 0.8824], ["Si", 0.2914, 0.3153, 0.7048], ["O", 0.6096, 0.6698, 0.5104], ["O", 0.9065, 0.9077, 0.4221], ["O", 0.2896, 0.2297, 0.4486], ["O", 0.2051, 0.5886, 0.8712], ["Nb", 0.3474, 0.5397, 0.8428], ["O", 0.1051, 0.0982, 0.421], ["O", 0.9199, 0.2424, 0.9632], ["O", 0.2022, 0.1032, 0.6093], ["O", 0.3413, 0.1457, 0.8172], ["O", 0.1495, 0.1892, 0.8643], ["O", 0.5955, 0.5912, 0.4358], ["O", 0.5942, 0.8694, 0.6304], ["O", 0.7681, 0.294, 0.4615], ["O", 0.659, 0.5946, 0.6633], ["O", 0.8433, 0.9538, 0.7804], ["O", 0.4245, 0.6573, 0.5659], ["O", 0.1518, 0.5464, 0.6736], ["O", 0.3459, 0.2881, 0.5709], ["O", 0.7264, 0.0585, 0.6203], ["Si", 0.7939, 0.5333, 0.6592], ["O", 0.3742, 0.9612, 0.4438], ["Si", 0.7347, 0.912, 0.6245], ["O", 0.5584, 0.2416, 0.7977], ["O", 0.2772, 0.9594, 0.96], ["Si", 0.2449, 0.8857, 0.919], ["O", 0.8442, 0.741, 0.9036], ["O", 0.7923, 0.5306, 0.4799], ["O", 0.701, 0.5779, 0.8801], ["O", 0.9784, 0.3659, 0.4964], ["O", 0.9508, 0.1028, 0.9011], ["O", 0.23, 0.7081, 0.727], ["O", 0.5223, 0.1476, 0.4346], ["Nb", 0.7096, 0.9397, 0.8178], ["O", 0.101, 0.6005, 0.4197], ["Si", 0.7188, 0.7244, 0.8791], ["O", 0.8118, 0.8702, 0.664], ["O", 0.0206, 0.5802, 0.9189], ["Si", 0.4879, 0.1402, 0.8263], ["O", 0.1908, 0.4481, 0.5262], ["O", 0.7977, 0.0266, 0.9601], ["O", 0.128, 0.2575, 0.7902], ["O", 0.9497, 0.7556, 0.9703], ["Si", 0.4684, 0.757, 0.9079], ["O", 0.464, 0.2353, 0.5039], ["O", 0.0621, 0.8342, 0.779], ["Si", 0.4857, 0.2781, 0.5493], ["O", 0.4201, 0.8216, 0.5048], ["O", 0.2949, 0.3702, 0.8363], ["O", 0.1485, 0.9643, 0.8934], ["O", 0.4303, 0.2557, 0.7104], ["O", 0.0281, 0.7554, 0.547], ["O", 0.3274, 0.6176, 0.7992], ["O", 0.5489, 0.4693, 0.8257], ["Si", 0.9514, 0.8406, 0.5804], ["Si", 0.6386, 0.4546, 0.867], ["Si", 0.2652, 0.4973, 0.6463], ["Si", 0.9312, 0.779, 0.6665], ["O", 0.7204, 0.771, 0.8329], ["O", 0.7981, 0.2701, 0.6063], ["O", 0.2604, 0.7515, 0.4492], ["O", 0.0153, 0.8122, 0.7045], ["O", 0.4782, 0.8163, 0.6954], ["O", 0.2837, 0.3528, 0.6577], ["O", 0.8168, 0.5019, 0.6121], ["O", 0.3876, 0.5696, 0.6611], ["O", 0.8071, 0.4151, 0.6886], ["O", 0.4499, 0.7455, 0.9562], ["O", 0.3662, 0.3847, 0.9892], ["O", 0.1735, 0.2287, 0.7152], ["O", 0.1165, 0.1196, 0.9866], ["O", 0.6854, 0.2182, 0.7152], ["Nb", 0.3434, 0.5008, 0.5512], ["Si", 0.4649, 0.688, 0.5199], ["Si", 0.6891, 0.6334, 0.4711], ["O", 0.1916, 0.909, 0.5008], ["Si", 0.5816, 0.237, 0.9116], ["Si", 0.9064, 0.6536, 0.9375], ["O", 0.8032, 0.854, 0.5849]]}, "definitions": "The barrier for holes is the channel's valence edge less the insulator's, and that for electrons is the insulator's conduction edge less the channel's. By our own rule, the glass's valence edge passes over one filled level for every 20 anions, which in oxides usually puts it 0.2 to 0.7 eV under the highest, and with nitrogen can put it further. Its conduction edge passes over up to as many empty levels that are spread over fewer than ten atoms.", "run_times": ["r²SCAN and HSE06 on the channel's crystal in our DFT code (8 atoms): 26 s on 16 vCPUs (Intel Xeon).", "melt, quench and vibrations of the glass with PET-MAD, 6 runs (113 atoms): 2,603 to 3,051 s each on 4 vCPUs (AMD EPYC).", "r²SCAN relaxation of the glass in our DFT code, 6 runs (113 atoms): 96 to 999 s each on 16 vCPUs (AMD EPYC, Intel Xeon).", "levels of the glass in our DFT code, once with HSE06 and twice with dielectric-dependent PBE0, 6 runs (113 atoms): 192 to 512 s each on 16 vCPUs (AMD EPYC, Intel Xeon).", "melt and quench of the insulator on the channel with PET-MAD, 10 runs (229 atoms): 952 to 2,413 s each on 16 vCPUs (AMD EPYC).", "r²SCAN relaxation of the stack in our DFT code, 10 runs (229 atoms): 85 to 433 s each on 16 vCPUs (AMD EPYC, Intel Xeon)."]}